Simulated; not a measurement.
{"formula": "La2IrSn2", "space_group": "C2/m", "property": "optical response and colour of a metal", "method": {"name": "r²SCAN", "program": "dft", "known_error": "In our tests on 21 metals, its reflectance near 633 nm missed the measured one by 4 percentage points in the median, but by 19 to 28 in copper, TiN and AuAl₂, and in an earlier test by 38 in VN."}, "notes": ["The spectrum is that of independent particles, without local fields or spin–orbit coupling. The free electrons' damping isn't calculated, but taken as 0.1 eV. The transitions between bands are smeared by 0.1 eV, and their lifetimes, which would smooth peaks and dips, are left out.", "A reflectance is a flat surface's at normal incidence, and the colour is that of its mirror reflection in daylight. They and ε are means over polarisations. The film is free-standing and has that mean ε, and the sunlight is AM1.5G. The sphere is far smaller than the wavelength, and a value for a range is a mean over photon energy.", "r²SCAN misplaces the f levels of La, so the transitions from or to them are unreliable.", "The lowest plasmon is taken as the first energy at which ε₁ rises through zero with an ε₂ under 2, or under 5 if that zero is sharp. The strongest peak of energy loss can lie far higher. Over 8 eV ε₁ often grazes zero, so the plasmon can be many eV wide, and another zero could have counted. Its energy hasn't been tested against measurement."], "values": {"unscreened_plasma_energy_of_free_electrons_eV": 2.37, "least_unscreened_plasma_energy_over_polarisations_eV": 1.57, "polarisation_of_plasmon_and_onset": "in the direction in which the crystal conducts best", "lowest_plasmon_eV": 13.18, "interband_onset_eV": null, "reflectance_percent": {"450 nm": 45, "550 nm": 46, "633 nm": 44, "650 nm": 45}, "permittivity_at_633_nm": {"ε1": 4.7, "ε2": 14}, "interband_ε2": {"0.5 eV": 45, "0.75 eV": 37, "1 eV": 27, "1.25 eV": 22, "1.5 eV": 19, "2 eV": 14, "3 eV": 13, "5 eV": 9.2}, "colour_CIELAB": {"L*": 73, "a*": -1, "b*": 0, "C*": 1}, "sunlight_absorbed_by_an_opaque_piece_percent": 50, "daylight_through_a_10_nm_film_percent": 29, "width_of_hyperbolic_range_eV": 0.0, "absorption_of_a_small_sphere_in_water_um2_per_um3": {"400 to 700 nm": 15, "700 to 1350 nm": 6.2}, "mean_interband_ε2_from_800_to_2500_nm": 29}, "structure": {"cell": {"a": 12.049, "b": 4.262, "c": 12.606, "beta": 118.66}, "sites": [["La", "4i", 0.0855, 0, 0.3819], ["La", "4i", 0.2805, 0, 0.8559], ["Ir", "4i", 0.4294, 0, 0.2068], ["Sn", "4i", 0.0343, 0, 0.9075], ["Sn", "4i", 0.3711, 0, 0.3882]], "relaxed_in": "r²SCAN", "starting_structure": "a guess, made by putting other elements into a known structure and scaling its cell"}, "ground_state": {"method": "r²SCAN", "program": "dft", "energy_above_hull_meV_per_atom": 50, "magnetic_order": "none"}, "notes_on_the_results": {"notes": ["The free electrons' plasma energy is 2.37 eV (3.3 along b, 1.9 at 12° from c and 1.6 at 17° from a). The plasmon is given for light polarised in the direction in which the crystal conducts best. That polarisation's ε₁ first rises through zero at 1.72 eV, but with an ε₂ of 16 that is too damped to count as a plasmon. The lowest zero that is sharp, or has little loss, is the plasmon at 13.18 eV.", "For light polarised in the direction in which the crystal conducts best, the ε₂ of the transitions between bands is already over 1 at 0.3 eV, the lowest energy that is looked at, so no onset is given. A clear window, in which it stays under 1 just above the plasmon, is looked for only where the plasmon lies under 5 eV.", "At 633 nm, depending on the polarisation, the reflectance runs from 41 to 46%, a contrast of 5 points.", "The absorption of a small sphere of it in water has no strong, clear peak between 0.5 and 5 eV, but rises to 54 μm² per μm³ by 5 eV. The sphere's plasmon needs ε₁ near −3.5 and a small ε₂.", "From 0.3 eV, the lowest energy that is looked at, to 1.71 eV, ε₁ is negative for one polarisation and positive for another, and that is the widest of several such stretches. But to count as hyperbolic it has to be larger in size than ε₂ in both, and no such range is 0.05 eV wide. Within that stretch it comes nearest at 0.32 eV, where ε is −52 + 88i along b and 26 + 47i at 48° from a.", "The remaining notes are on the crystal's structure and ground state.", "Another structure of this formula, one from Alexandria in space group C2/m too but with its atoms arranged differently, lies 31 meV per atom below the crystal."]}, "run_times": {"this_property": ["r²SCAN single point with independent-particle optics (10 atoms, 240 k-points, 204 bands, k·p interpolation between the k-points): 75 s on 16 vCPUs (AMD EPYC)."]}}